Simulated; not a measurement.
{"formula": "Ce3AlCrS7", "space_group": "P6_3", "property": "orbital make-up of the electronic states", "method": {"name": "r²SCAN, with Löwdin's projections of the states", "program": "our DFT code", "known_error": "In our tests on 61 crystals, our DFT code and VASP agreed within 0.05 eV on a centre and 1 point on a share nine times in ten, but another choice of orbitals often changes a share by 10 to 60% of itself, and typically moves a centre by 0.1 eV, or by 0.3 for an early metal's d and 0.7 for a metal's p."}, "notes": ["Our DFT code projects the states on free atoms' orbitals, made orthogonal by Löwdin's method, and our own script averages over energy, so counts and shares are approximate.", "A shell's centre is the mean energy of the middle 80% of its filled states, over all its element's atoms, and its marks are the means around their 10% and 90% points. Its count includes its share of the bonds, so a formally empty shell has one too.", "Densities of states are of both spins, and are converged to about 5%, except beside narrow peaks and in dips. Those at the Fermi level are averaged over about 0.1 eV, so beside a steep edge they take in its tail.", "The rest of the states lies in shells that aren't named, such as most elements' outer s, or in no orbital, as between the atoms. Most metals' empty p shells aren't projected on, so their neighbours' counts and shares take in part of that weight.", "The d shell of Ce is wide enough to take in part of the neighbours' states, so its weight in the filled states and at the Fermi level can be too high.", "These states are calculated without spin–orbit coupling, which would split Ce 4f.", "The remaining notes are on the crystal's structure and ground state.", "r²SCAN leaves the 4f electron of trivalent Ce at the Fermi level, which can make an insulator a metal. A partly filled 4f shell has several states in r²SCAN, and a calculation can end in one that is up to 0.1 eV per atom above the lowest.", "r²SCAN can give a metal moments that are too large, or that the real one lacks, and can choose the wrong order."], "caution": "The crystal's structure or ground state is in some doubt; see the notes after the results.", "structure": {"cell": {"a": 10.109, "c": 6.107}, "sites": [["Ce", "6c", 0.1387, 0.3754, 0], ["Al", "2b", "1/3", "2/3", 0.4228], ["Cr", "2a", 0, 0, 0.3072], ["S", "2b", "1/3", "2/3", 0.7862], ["S", "6c", 0.0873, 0.2283, 0.5608], ["S", "6c", 0.1007, 0.5821, 0.2761]], "relaxed_in": "r²SCAN", "starting_structure": "a calculated one from the Materials Project"}, "values": {"filled_shells": {"Ce 5d": {"electrons_per_atom": 1.7, "centre_eV": null, "lower_mark_eV": null, "upper_mark_eV": -2.7}, "Ce 4f": {"electrons_per_atom": 1.2, "centre_eV": -0.78, "lower_mark_eV": -3.1, "upper_mark_eV": -0.5}, "Al 3p": {"electrons_per_atom": 1.6, "centre_eV": null, "lower_mark_eV": null, "upper_mark_eV": -3.7}, "Cr 3d": {"electrons_per_atom": 4.8, "centre_eV": -2.72, "lower_mark_eV": -5.5, "upper_mark_eV": -0.7}, "S 3p": {"electrons_per_atom": 4.7, "centre_eV": -3.94, "lower_mark_eV": -5.7, "upper_mark_eV": -2.6}}, "states_at_the_fermi_level_per_eV_per_atom": 0.1, "mean_states_per_eV_per_atom_in_ranges_from_the_fermi_level": {"−1.5 to 0 eV": 0.24, "−0.3 to 0 eV": 0.2, "0 to 0.3 eV": 0.17, "0 to 1.5 eV": 1.85}, "shares_at_the_fermi_level_percent": {"Cr 3d": 40, "Ce 4f": 28, "S 3p": 19, "Ce 5d": 8, "the rest": 4}, "states_at_the_fermi_level_per_eV_per_atom_of_its_element": {"Ce 5d": 0.034, "Ce 4f": 0.11, "Al 3p": 0.003, "Cr 3d": 0.48, "S 3p": 0.033}}, "ground_state": {"method": "r²SCAN", "program": "our DFT code", "energy_above_hull_meV_per_atom": 0, "magnetic_order": "ferromagnetic", "kind_of_order_is_decided_in_this_method": false}, "notes_on_the_results": {"notes": ["Part of Ce 5d lies far down, among the s bands, which pull its lower mark down to −13.3 eV, and can pull its centre too, which comes out at −5.18 eV, so neither is given as a value.", "Part of Al 3p lies far down, among the s bands, which pull its lower mark down to −13.6 eV, and can pull its centre too, which comes out at −7.92 eV, so neither is given as a value.", "Energies are from the Fermi level, and states are counted down to −12 eV, or −17 for Ce 5d, Al 3p, Cr 3d and S 3p. A shell may have gaps between its marks, so its centre is a mean and needn't be a level. Weight in a distant band can pull a mark far out, and the centre too.", "Within 1.5 eV of the Fermi level the density of states, per eV and atom and averaged over about 0.1 eV, is highest (5.20) at +1.30 eV. Unaveraged, it is under 0.002, as in a gap or a very light band, from about −1.23 to −0.62 eV.", "The remaining notes are on the crystal's structure and ground state.", "The magnetic order is undecided, since the runs disagree on how the lowest states rank.", "The Cr ions lie on a symmetry axis and, by a rough count from the net moment, may have their d level partly filled, and no run started from a Jahn–Teller distortion that alternates from ion to ion. So r²SCAN could have missed a gap that needs such a distortion, or an order of the orbitals or charges.", "The ground state's bands, in r²SCAN, touch or overlap only slightly, and that functional can close a real gap."]}, "run_times": {"this_property": ["Our DFT code, r²SCAN single point with density of states (24 atoms, 96 k-points, 704-point k-mesh for the density of states, spin-polarised): 11 min on 16 vCPUs (AMD EPYC)."]}}